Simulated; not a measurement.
{"step": "SiH3* → SiH2* + H*", "face": "W(110)", "about": "Part of a network of reactions for the thermal atomic layer deposition of W on itself. The slab was cut from the crystal at rev-vdW-DF2's lattice (a = 3.172 Å), and is 6.7 Å thick, with its lowest 50% of atoms held. In rev-vdW-DF2's tests of this slab with Cl, CO and an adatom, a finer k-mesh than the energies' moved an energy of adsorption by up to 0.04 eV (2.1%), a wider cell (where the site was the same) by 0.010 eV (0.5%), and more held layers by 0.02 eV (0.8%), where the percentages are of those energies' mean size.", "method": "Plane-wave PAW DFT in our DFT code. rev-vdW-DF2 made the structures and vibrations, from starts that learned potentials proposed, and r²SCAN+rVV10, optB88-vdW and RPBE are single points on those structures. optB88-vdW is close kin to rev-vdW-DF2, so their agreement shows little, and RPBE has no dispersion, so it binds large fragments too weakly. A star marks what is adsorbed. Each fragment is alone in its cell on a clean face, where a film that grows is crowded and rough. Energies are electronic, with no zero-point energy unless they say so. The slab is W64, with its lowest 32 atoms held, in a cell of 1.14 nm² by 22.5 Å, with a dipole correction. Its k-mesh is 3×3 for structures and 3×3 for energies, which are extrapolated from a Gaussian smearing of 0.2 eV. Each energy had a search for lower electronic states. rev-vdW-DF2's also tested for a magnet, and the other methods have spin only where it found one. Wavenumbers are with the slab held still, so by the reduced mass the stretch of a bond to one of its atoms is too low, by up to about half where that atom is much the lighter. Reactants and products are each at their lowest found, and apart, from runs that aren't among those timed here. Atoms count as bonded within 1.22 times the sum of their covalent radii plus 0.1 Å, and hollows of different stacking aren't told apart.", "search": "The learned potential PET-MAD began 18 scans and 40 guesses with the bonds half made, and refined the lowest, which it also tried at 24 other places. Another learned potential climbed from 32 copies of the lowest tops. DFT tried 2 of the lowest paths, and a lower one may exist. Moves between sites and conformers are taken to be faster than the step. One calculator jumped between all these structures, which is the likely cause of any warning on its trajectory's energy.", "known_errors": ["Against 15 barriers of small molecules on Ru, Rh, Ir and NiAl, derived from measurements (three are those of functionals that match molecular beams, one of them RPBE), the mean absolute error was 0.41 eV (46% of the mean size) in rev-vdW-DF2, 0.50 (55%) in r²SCAN+rVV10, 0.35 (39%) in optB88-vdW and 0.16 (18%) in RPBE. On average rev-vdW-DF2 put the 7 from the gas 0.56 eV (77%) too low, the 5 splittings on the surface 0.29 eV (31%) too low and the 3 recombinations 0.28 eV (22%) too high. In rev-vdW-DF2, 29 differences between them of over 0.2 eV (0.87 on average) were 58% off, and 86% had the right sign. So rev-vdW-DF2 missed our pass mark (0.2 eV and 25%, with differences under 50% off and 85% right in sign). RPBE met it. Trends between faces are barely tested. No measured case had a halogen, a precursor or a large ligand, or was on Mo or a silicide.", "A random 162 steps were searched again on PET-MAD alone, about three times as hard and from another seed. In rev-vdW-DF2 its top was over 0.1 eV lower (about 14% of a typical barrier) in 24, and that much higher in 11. Only 10 of the lower ones were converged saddles that lead to the products, and those were at most 0.5 eV lower.", "As a test of the program alone, VASP made r²SCAN+rVV10 single points on the same structures for 1099 steps of smaller fragments without spin. Its barriers differed from our DFT code's by a mean 0.004 eV (0.6% of their mean size), and by at most 0.03."], "outcome": "The top is a saddle that was converged on DFT's forces, with a negative curvature along its mode. DFT relaxations from its two sides gave the structures before and after it. Those could stop at 0.05 eV/Å, so either may be a shelf and no true minimum.", "top_above_the_reactants_eV": {"rev-vdW-DF2": 0.05, "r²SCAN+rVV10": 0.05, "optB88-vdW": 0.05, "RPBE": 0.04, "range": "0.01 eV, of values near zero (0.00 eV without RPBE)"}, "reaction_energy_eV": {"rev-vdW-DF2": -0.38, "r²SCAN+rVV10": -0.47, "optB88-vdW": -0.35, "RPBE": -0.39, "range": "0.12 eV, 30% of their mean size (0.12 eV without RPBE)", "signs": "agree"}, "rates": {"about": "By transition-state theory, at kT/h over the highest in free energy of the top and the two sides, with no tunnelling, diffusion or count of equivalent paths. Where two fragments meet, a constant is per site, and is to be multiplied by both coverages. The adsorbate's atoms vibrate harmonically on a rigid slab, with imaginary modes and those under 50 cm⁻¹ raised to that, which understates the entropy of what is loosely bound.", "°C": [200, 300, 400], "forward": "In every method its free energy only falls, so it's at the theory's ceiling of kT/h, about 1e13 per s.", "backward": {"rev-vdW-DF2_zero_point_change_to_the_top_eV": -0.03, "rev-vdW-DF2_prefactor_over_the_top_at_300_°C_per_s": "4.6e+12", "log10_rate_constant_per_s": {"rev-vdW-DF2": [8.1, 8.9, 9.5], "r²SCAN+rVV10": [7.2, 8.2, 8.9], "optB88-vdW": [8.4, 9.2, 9.7], "RPBE": [8.0, 8.8, 9.4], "range": [1.2, 1.0, 0.8], "range_without_RPBE": [1.2, 1.0, 0.8]}}}, "in_rev-vdW-DF2": {"apart": {"SiH3*": "Si to 3 W; H to 1 W (×2)", "H*": "H to 3 W", "SiH2*": "Si to 4 W; H to 1 W"}, "along_the_path": {"before": {"eV_against_the_top_on_the_structures_mesh": -0.05, "parting_Si1–H4_Å": 1.76, "bonded": "Si to 3 W; H to 1 W (×2)"}, "top": {"eV_against_the_top_on_the_structures_mesh": 0.0, "parting_Si1–H4_Å": 2.19, "bonded": "Si to 3 W; H to 1 W (×2)"}, "after": {"eV_against_the_top_on_the_structures_mesh": -0.41, "parting_Si1–H4_Å": 3.34, "bonded": "Si to 4 W; H to 1 W; H to 2 W"}}, "at_the_top": {"bonds_to_the_slab_Å": {"Si1–W(s)": [2.5, 2.54, 2.58], "H3–W(s)": [1.84], "H4–W(s)": [1.79]}, "own_bonds_Å": {"Si1–H2": 1.49, "Si1–H3": 1.73}, "bader_charge_e": -0.6, "bader_charges_e": {"Si1": 0.89, "H2": -0.61, "H3": -0.53, "H4": -0.34}, "work_function_eV": {"clean": 5.02, "with_it": 4.9}, "d_band_centre_of_the_bonded_atoms_when_clean_eV": 0.0, "largest_move_of_a_slab_atom_Å": 0.11, "wavenumbers_cm-1": "431i 155 224 311 357 396 528 593 1049 1559 1679 2142", "structure_Å": "Si1 0.00 0.00 1.89; H2 -0.01 -0.06 3.38; H3 1.38 1.03 1.88; H4 -1.71 1.37 1.86; W(s) -0.56 -1.55 0.01; W(s) -1.49 1.11 0.11; W(s) 1.32 1.12 0.04"}}, "run_times": ["a search for a fragment's poses with the learned potential PET-MAD (68 atoms): 76 s on 16 vCPUs (AMD EPYC).", "a search for a step's saddles with the learned potential PET-MAD (68 atoms): 332 s on 16 vCPUs (Intel Xeon).", "rev-vdW-DF2 search for a saddle and its ends in our DFT code, with the learned potential PET-MAD choosing the steps (68 atoms): 676 s on 16 vCPUs (AMD EPYC).", "rev-vdW-DF2 relaxation of a slab in our DFT code (64 atoms): 78 s on 16 vCPUs (Intel Xeon).", "rev-vdW-DF2 single point on a slab in our DFT code, with a search for lower electronic states, 3 runs (64 to 68 atoms): 35 to 619 s each on 16 vCPUs (AMD EPYC, Intel Xeon).", "r²SCAN+rVV10 single point on a slab in our DFT code, with a search for lower electronic states, 2 runs (64 to 68 atoms): 142 to 196 s each on 16 vCPUs (AMD EPYC, Intel Xeon).", "optB88-vdW single point on a slab in our DFT code, with a search for lower electronic states, 2 runs (64 to 68 atoms): 63 to 75 s each on 16 vCPUs (AMD EPYC, Intel Xeon).", "RPBE single point on a slab in our DFT code, with a search for lower electronic states, 2 runs (64 to 68 atoms): 36 to 155 s each on 16 vCPUs (AMD EPYC, Intel Xeon).", "searches for saddles and their ends with a learned potential, and not DFT (68 atoms): 5 s on one shared H100.", "rev-vdW-DF2 force constants of an adsorbate by finite differences in our DFT code (68 atoms): 479 s on 16 vCPUs (AMD EPYC)."]}